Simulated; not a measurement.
{"film": "amorphous WO₃", "guest": "Ir", "charge": "+1", "method": "Plane-wave PAW DFT in our DFT code, at Γ, in fixed periodic cells with one added atom of the guest. Many starts were proposed by a learned potential, and r²SCAN found every structure here, with a cutoff of 330 eV, coarse grids and a held total spin. Energies are single points at those structures, with a free spin and the program's search for lower electronic states, in r²SCAN, r²SCAN+rVV10 and PBEsol at 570 eV, and in HSE06 and DD-PBE0 at 510 eV. (The cutoffs are smooth, and the program's warnings quote their upper ends, 10% higher.) Another method may prefer another site, spin or path than r²SCAN's. DD-PBE0 is PBE0 with 1/ε∞ of exact exchange, here 0.29. A full shell with a wide gap was tested for a magnetic state only in r²SCAN. There is no spin–orbit coupling, and no thermal or zero-point term. A cell's highest filled and lowest empty Kohn–Sham levels are given where they lie at the guest, shifted for its images, which can put them outside the gap.", "cells": "The film is modelled by 6 periodic cells, with no surface, which were chosen from 7 for a low energy and a wide gap. First the learned potential PET-MAD-S 1.6 quenched them from the melt at a median rate of about 70 K/ps, with springs to keep hot anions from pairing. r²SCAN, in an earlier build of our DFT code, then aged each by keeping whichever of over 100 local disturbances lowered it, and r²SCAN+rVV10 relaxed it to zero stress. The cells that are wide enough to use are open ones, with large voids and many terminal O. This record uses 2 of them.", "check_against_measurements": "This film and charge haven't been checked. In the method's main check, which it missed, singly charged ions' barriers in SiO₂ and As₂Se₃ were about a quarter too low. Six looser comparisons were from 56% too low to 31% too high, and four disputed or doubtful measurements were missed by factors of 2 to 9.", "known_errors": "Cells' barriers scatter by a median 21% of their mean. A missed chain leaves a barrier too high, and a missed site too low. Searched twice as hard from another seed, 11 barriers under 2.8 eV moved by a mean of 7% (37% at worst). Higher ones are usually too high: 11 moved by a mean of 12% (39% at worst), mostly downwards. The RPA, at r²SCAN's structures, differed from 113 full shells' barriers by a mean of 4%, and VASP's r²SCAN from 14 barriers by 1%. In cells four times as large, 9 barriers at charge +1 moved by a mean of 1.4%, and 3 other saddles weren't found again. Real films have rarer and deeper traps, and other defects, than a few small cells do.", "film_alone": {"atoms_in_a_cell": {"O": 81, "W": 27}, "density_g_per_cm3": 5.0, "gap_at_Γ_eV": {"r²SCAN": 2.71, "r²SCAN+rVV10": 2.71, "PBEsol": 2.35, "HSE06": 3.7, "DD-PBE0": 4.81}}, "definitions": "A cell's barrier is the highest top on the lowest chain of hops found that takes the guest from its lowest site to a site at least 10 Å away, and counts from the lowest site. The search, in r²SCAN, pulled the guest from the low sites in many directions, ran elastic bands between some of them, converged the saddles that mattered, and relaxed to both sides of each. The other methods were run only at the first site and r²SCAN's one or two highest tops, so they can miss their own highest. It's that atom's own barrier, with no field and no other defect. The charge is the whole cell's, and the barrier has no correction for its images. The film's strain energy is that of its atoms as they stand, with the guest taken away, over the untouched film. Its lasting change compares the last site with the first, each emptied and relaxed. Two of the film's atoms count as bonded up to 0.33 Å over their covalent radii's sum, unless both are Si, Ge, B or P and they share two or more N, O or C neighbours. A bond is listed as broken or made only if their distance also changes by over 0.5 Å, and a metal's contacts with metals, Si or Ge aren't listed.", "this_charge's_mean_energy_over_the_stablest_at_mid-gap_eV": {"r²SCAN": 2.18, "HSE06": 3.24}, "mean_barrier_eV": {"r²SCAN+rVV10": 3.05, "PBEsol": 3.29, "HSE06": 2.83, "DD-PBE0": 2.83}, "methods_spread_percent_of_r²SCAN's": 15, "methods_agree_on_the_cells'_order": true, "rates": {"about": "log₁₀ of the rate a second of such a move, from each method's mean barrier, with an assumed prefactor of 10¹³ a second, no field, and the film and the charge unchanged. An error of 0.2 eV is 1.5 powers of ten at 400 °C.", "100 °C": {"r²SCAN": -27.5, "r²SCAN+rVV10": -28.2, "PBEsol": -31.4, "HSE06": -25.2, "DD-PBE0": -25.2, "r²SCAN's_slowest_and_fastest_cells": [-33.2, -21.8]}, "400 °C": {"r²SCAN": -9.5, "r²SCAN+rVV10": -9.8, "PBEsol": -11.6, "HSE06": -8.2, "DD-PBE0": -8.2, "r²SCAN's_slowest_and_fastest_cells": [-12.6, -6.3]}}, "by_cell": {"cell 1": {"search": "6 paths that a learned potential proposed, 134 pulls and 17 bands met 166 sites and 16 converged saddles, in 10,682 force calls, of which the last 5,212 gained little or nothing.", "barrier_eV": {"r²SCAN+rVV10": 3.44, "PBEsol": 3.89, "HSE06": 3.22, "DD-PBE0": 3.15}, "r²SCAN": {"lowest_site": {"film's_bonds_changed": "none", "neighbours_Å": "O 1.91, O 1.96, O 2.00, O 2.02", "guest's_Bader_charge_e": 1.07, "cell's_moment_μB": 0, "highest_filled_level": {"over_the_film's_valence_edge_eV": 1.42, "share_on_the_guest": 0.51}, "film's_strain_energy_eV": 2.07, "atoms_within_3.6_Å_of_the_guest_xyz": "O -1.64 0.53 -0.82; O 1.91 -0.08 0.41; O -0.61 0.29 1.88; O 0.48 -0.43 -1.92; W -0.59 -1.51 1.98; O -0.23 -2.83 0.64; W 1.41 0.60 -2.99; O 1.12 -1.92 2.66; O 1.18 3.28 -0.20; O 2.84 0.98 -1.87"}, "highest_top": {"distance_from_the_lowest_site_Å": 3.2, "film's_bonds_changed_since_then": {"broken": {"W–O": 1}, "made": {"W–O": 1}}, "neighbours_Å": "O 1.89, O 1.91", "guest's_Bader_charge_e": 0.84, "cell's_moment_μB": 0.0, "guest's_Hirshfeld_moment_μB": 0.02, "highest_filled_level": {"over_the_film's_valence_edge_eV": 0.97, "share_on_the_guest": 0.76}, "lowest_empty_level": {"over_the_film's_valence_edge_eV": 2.33, "share_on_the_guest": 0.5}, "film's_strain_energy_eV": 2.36, "atoms_within_3.6_Å_of_the_guest_xyz": "O 1.86 0.32 0.16; O -0.57 -1.76 -0.49; W 1.83 1.03 -1.65; O 0.31 1.14 -2.76; O -0.21 2.74 1.24; O -0.29 -0.30 3.25; O 1.90 0.79 2.57; O 1.81 -2.21 -1.82; W 3.09 -0.38 1.64; W -0.52 -3.54 -0.24"}, "hops": [{"top_eV": 1.18, "neighbours_at_the_top_Å": "O 1.90, O 1.91, O 1.93, O 2.43, O 2.57", "next_site_eV": 0.65, "neighbours_there_Å": "O 1.93, O 1.94, O 1.95, O 2.07", "guest_moves_Å": 1.0, "film's_largest_move_Å": 1.1, "lesser_sites_passed": 1}, {"neighbours_at_the_top_Å": "O 1.89, O 1.91", "next_site_eV": 2.1, "neighbours_there_Å": "O 1.93, O 1.93, O 2.08", "guest_moves_Å": 3.9, "film's_largest_move_Å": 1.2, "lesser_sites_passed": 3}, {"top_eV": 2.59, "neighbours_at_the_top_Å": "O 1.90, O 1.96", "next_site_eV": 1.13, "neighbours_there_Å": "O 2.01, O 2.02, O 2.04, O 2.06", "guest_moves_Å": 1.8, "film's_largest_move_Å": 1.2}, {"top_eV": 2.05, "neighbours_at_the_top_Å": "O 1.78, O 1.84", "next_site_eV": 0.35, "neighbours_there_Å": "O 1.90, O 1.95, O 2.03, O 2.11", "guest_moves_Å": 2.7, "film's_largest_move_Å": 1.2, "lesser_sites_passed": 3}, {"top_eV": 1.4, "top_is": "the highest point of a pull or a band, as no saddle converged", "neighbours_at_the_top_Å": "O 1.90, O 1.92, O 1.95", "next_site_eV": 0.66, "neighbours_there_Å": "O 1.90, O 1.91, O 1.96", "guest_moves_Å": 0.7, "film's_largest_move_Å": 0.9, "lesser_sites_passed": 1}, {"top_eV": 1.87, "neighbours_at_the_top_Å": "O 1.85, O 1.89, O 2.60", "next_site_eV": 0.38, "neighbours_there_Å": "O 1.92, O 1.97, O 2.04, O 2.08", "guest_moves_Å": 3.2, "film's_largest_move_Å": 0.9, "lesser_sites_passed": 1}], "film's_bonds_changed_at_the_end": {"made": {"W–O": 1}}, "lasting_change_in_the_film_eV": 0.07}}, "cell 2": {"search": "17 paths that a learned potential proposed, 385 pulls and 28 bands met 392 sites and 70 converged saddles, in 32,668 force calls, of which the last 493 gained little or nothing. It had gone on from a lower site that was found after it first ended.", "barrier_eV": {"r²SCAN+rVV10": 2.66, "PBEsol": 2.69, "HSE06": 2.45, "DD-PBE0": 2.5}, "r²SCAN": {"lowest_site": {"film's_bonds_changed": {"broken": {"W–O": 16}, "made": {"W–O": 17}}, "neighbours_Å": "O 1.97, O 2.00, O 2.05, O 2.08", "guest's_Bader_charge_e": 0.94, "cell's_moment_μB": 0, "highest_filled_level": {"over_the_film's_valence_edge_eV": 1.17, "share_on_the_guest": 0.55}, "film's_strain_energy_eV": 1.36, "atoms_within_3.6_Å_of_the_guest_xyz": "O 0.58 1.65 0.91; O -1.23 1.15 -1.08; O -0.49 -1.84 -0.75; O 1.18 -1.25 1.18; W -0.26 0.97 2.36; W -0.78 -2.20 1.20; O -1.10 -0.76 2.44; O 2.18 -2.09 -0.89; O -1.93 1.65 2.46"}, "highest_top": {"distance_from_the_lowest_site_Å": 5.5, "film's_bonds_changed_since_then": {"broken": {"W–O": 2}}, "neighbours_Å": "O 1.95, O 1.98, O 2.11, O 2.11, W 2.52", "guest's_Bader_charge_e": 0.92, "cell's_moment_μB": 0, "highest_filled_level": {"over_the_film's_valence_edge_eV": 1.23, "share_on_the_guest": 0.47}, "film's_strain_energy_eV": 1.46, "atoms_within_3.6_Å_of_the_guest_xyz": "O 0.28 -0.24 -1.92; O -1.30 1.32 -0.70; O 1.99 0.15 0.68; O -1.72 -0.70 1.00; W 2.00 0.58 -1.42; W -1.75 0.32 -2.21; O 0.27 1.29 2.79; O -1.66 2.72 1.51; W 2.50 1.18 2.27"}, "hops": [{"top_eV": 1.7, "neighbours_at_the_top_Å": "O 1.84, O 1.88", "next_site_eV": 0.34, "neighbours_there_Å": "O 1.96, O 1.96, O 1.99, O 2.14", "guest_moves_Å": 3.6, "film's_largest_move_Å": 1.4, "lesser_sites_passed": 2}, {"top_eV": 1.76, "neighbours_at_the_top_Å": "O 1.96, O 1.98, O 2.15, O 2.36, O 2.40", "next_site_eV": 0.85, "neighbours_there_Å": "O 1.93, O 2.00, O 2.01, O 2.13, W 2.43", "guest_moves_Å": 1.8, "film's_largest_move_Å": 0.9, "lesser_sites_passed": 1}, {"neighbours_at_the_top_Å": "O 1.95, O 1.98, O 2.11, O 2.11, W 2.52", "next_site_eV": 0.98, "neighbours_there_Å": "O 1.99, O 2.01, O 2.02, O 2.08, W 3.27", "guest_moves_Å": 1.9, "film's_largest_move_Å": 1.4}, {"top_eV": 2.44, "neighbours_at_the_top_Å": "O 1.96, O 2.01, O 2.03, O 2.55, O 2.55, W 2.57", "next_site_eV": 1.43, "neighbours_there_Å": "O 2.01, O 2.02, O 2.03, O 2.11, W 2.54, O 2.59", "guest_moves_Å": 1.4, "film's_largest_move_Å": 0.7, "lesser_sites_passed": 1}, {"top_eV": 2.45, "neighbours_at_the_top_Å": "O 1.98, O 1.99, O 2.02, O 2.39, W 2.53, O 2.57", "next_site_eV": 1.44, "neighbours_there_Å": "O 1.97, O 1.99, O 2.04, O 2.08, W 2.52", "guest_moves_Å": 1.6, "film's_largest_move_Å": 1.1}, {"top_eV": 2.2, "neighbours_at_the_top_Å": "O 1.93, O 1.98, O 2.16, O 2.54", "next_site_eV": 0.3, "neighbours_there_Å": "O 1.91, O 1.97, O 1.98, O 2.07, W 2.45", "guest_moves_Å": 1.4, "film's_largest_move_Å": 1.2}], "film's_bonds_changed_at_the_end": {"broken": {"W–O": 2}}, "lasting_change_in_the_film_eV": 0.56}}}, "doubts": ["Some of these results are doubtful; see the notes after them."], "notes_on_the_results": {"doubts": ["In cell 2 the guest leaves the film damaged, so a lower way probably exists, which may be a collective one.", "The search in cell 2 was still finding lower chains or sites near its end."]}, "run_times": ["further relaxations at one charge, in r²SCAN at the searches' cutoff, in our DFT code, 2 runs (109 atoms): 180 to 209 s each on one H100.", "a stretch of the search for hops, in r²SCAN at the searches' cutoff, in our DFT code, 6 runs (109 atoms): 423 to 1,736 s each on one H100.", "searches for saddles and their ends with a learned potential, and not DFT, 6 runs (109 atoms): 494 to 823 s each on one shared H100.", "saddles from proposed paths, in r²SCAN at the searches' cutoff, in our DFT code, 3 runs (109 atoms): 256 to 329 s each on one H100.", "bands that could complete a lower chain, in r²SCAN at the searches' cutoff, in our DFT code, 2 runs (109 atoms): 82 to 84 s each on one H100.", "relaxations of the film with the guest taken out, in r²SCAN at the searches' cutoff, in our DFT code, 4 runs (108 atoms): 213 to 502 s each on 4 vCPUs (AMD EPYC, AMD EPYC 9755).", "single points in r²SCAN, with the search for lower states, in our DFT code, 10 runs (108 to 109 atoms): 101 to 2,317 s each on 8 vCPUs (AMD EPYC 9755, Intel Xeon 6975P-C).", "single points in r²SCAN, then r²SCAN+rVV10, then PBEsol, with the search for lower states, in our DFT code, 5 runs (109 atoms): 359 to 1,358 s each on 8 vCPUs (AMD EPYC 9755, Intel Xeon 6975P-C).", "single points in HSE06, then DD-PBE0, with the search for lower states, in our DFT code, 5 runs (109 atoms): 59 to 90 s each on one H100."]}